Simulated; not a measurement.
{"formula": "Ta3AlC2", "space_group": "P6_3/mmc", "property": "dilute substitutional solute", "of": {"solute": "O", "on_the_site_of": "C"}, "method": {"name": "r²SCAN supercell, relaxed in a fixed cell and corrected for its strain", "program": "dft", "known_error": "In pure non-magnetic metals, plain r²SCAN missed 22 measured heats of solution by 0.13 eV on average and up to 0.5, 32 changes of volume by 0.6 Å³ and up to 3.8, with transition metals' the worst, and 18 bindings with a vacancy by 0.07 eV and up to 0.2, and all three heats at saturation were 0.3 to 0.7 eV too high; no compound was checked."}, "notes": ["One atom of O took the place of one of C in a supercell of 108 atoms that repeats every 9.3 Å, and the atoms were relaxed in the fixed cell.", "The values leave out spin–orbit coupling."], "values": {"replaces": "C", "heat_of_solution_from_its_element_eV": -2.09, "chemical_potential_of_the_replaced_atom_for_that_heat_from_its_element_eV": -0.95, "heat_of_solution_at_saturation_eV": 3.22, "change_of_volume_Å3_per_solute_atom": 0.4}, "structure": {"cell": {"a": 3.088, "c": 19.189}, "sites": [["Ta", "2a", 0, 0, 0], ["Ta", "4f", "1/3", "2/3", 0.1342], ["Al", "2b", 0, 0, 0.25], ["C", "4f", "1/3", "2/3", 0.5682]], "relaxed_in": "r²SCAN", "starting_structure": "a measured one from the Crystallography Open Database"}, "ground_state": {"method": "r²SCAN", "program": "dft", "energy_above_hull_meV_per_atom": 0, "magnetic_order": "none"}, "notes_on_the_results": {"notes": ["Its heat of solution on C is −2.09 eV, counted from O₂ molecules, so dissolving it gives off heat. That is for the growth of the host that favours the solute most, with a chemical potential, counted from the element at 0 K, of −0.95 eV for C, in equilibrium with solid TaAl₃ from the Materials Project and solid Ta₂C from the Materials Project. At saturation the heat on C is 3.22 eV, with chemical potentials, counted from the elements at 0 K, of −5.31 eV for O and −0.95 eV for C, in equilibrium with solid TaAl₃ from the Materials Project, solid Al₂O₃ from the Materials Project and solid Ta₂C from the Materials Project. The higher the heat at saturation, the less dissolves there. The other elements' sites weren't calculated, and may be cheaper.", "Relaxing moves the nearest atoms: 6 Ta by 0.08 Å outwards on average. The O ends 0.05 Å off the site, and as nearest neighbours has 6 Ta at 2.26 to 2.30 Å. By the cell's stress and the host's bulk modulus, each atom of O would swell the crystal by 0.4 Å³, or 3% of a mean atom's volume. This state has no moments, and no run started with one on the solute.", "No site between the atoms was calculated. The cell was relaxed again after the O had been pushed 0.3 Å off its place, so that no symmetry could hold it. That gained no more than 0.02 eV. A lower form may still have been missed. Zero-point motion and the entropy of vibrations are left out."]}, "run_times": {"this_property": ["Choice of a supercell: 2 s on 16 vCPUs (AMD EPYC).", "r²SCAN single point, 2 runs (12 atoms, 1,323 k-points): 10 to 13 s each on 4 vCPUs (Intel Xeon 6975P-C).", "r²SCAN single point, 3 runs: from 8 s (12 atoms, 1,323 k-points) to 3.2 min (108 atoms, 147 k-points) on 16 vCPUs, summing to 4.7 min.", "r²SCAN relaxation in a fixed cell, 3 runs (108 atoms, 18 k-points): from 66 s (4 steps) to 2.4 min (6 steps) on 16 vCPUs (AMD EPYC), summing to 5.7 min.", "Together these used 2.8 vCPU-hours.", "Its runs, timed or not, include those on the perfect crystal, but not any shared ones behind its elements' energies and its competing phases."]}}